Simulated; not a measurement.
{"formula": "Sr8NiZn2", "space_group": "C2/m", "property": "relaxed structure and formation energy", "method": {"name": "r²SCAN+rVV10", "program": "dft", "known_error": "On crystals of molecules or chains in our tests, it missed measured formation enthalpies by 0.07 eV per atom and volumes by 3% on average. Its competing phases and elements may have used any of our builds. Put on one zero, their energies agreed within 0.13 meV per atom in nine of ten, but about one magnetic run in fifty ended in another state."}, "notes": ["A learned potential took the relaxation's first steps, and DFT finished it. No distortion of lower symmetry was looked for, except any that an order of spins or orbitals brings, so the crystal may be unstable against one.", "The hull is built from a list of measured and predicted phases of these elements, in the same method. Most of those were relaxed by a learned potential and then loosely by DFT, which in a few left the potential's cell as it was.", "In our tests the cohesive energies of 22 transition metals missed by 0.4 eV per atom on average, and a compound carries its elements' errors in proportion.", "The states at the Fermi level are averaged over about 0.1 eV.", "A label such as Sr1 counts that element's sites, in the structure's order.", "Our list of phases has no other structure of this formula, so none was compared.", "r²SCAN+rVV10 can give a metal moments that are too large, or that the real one lacks, and can choose the wrong order."], "caution": "Some of these results are doubtful; see the notes after them.", "structure": {"cell": {"a": 14.694, "b": 8.009, "c": 8.064, "beta": 91.31}, "sites": [["Sr", "4i", 0.1967, 0, 0.1135], ["Sr", "4i", 0.2953, 0, 0.6084], ["Sr", "8j", 0.0424, 0.2488, 0.7575], ["Ni", "2a", 0, 0, 0], ["Zn", "4i", 0.0877, 0, 0.4567]], "relaxed_in": "r²SCAN+rVV10", "before_relaxation": {"source": "a calculated one from the Alexandria database", "space_group": "C2/m", "cell": {"a": 14.752, "b": 8.053, "c": 8.123, "beta": 92.68}, "sites": [["Sr", "4i", 0.1964, 0, 0.1161], ["Sr", "4i", 0.2968, 0, 0.6153], ["Sr", "8j", 0.0446, 0.2496, 0.7587], ["Ni", "2a", 0, 0, 0], ["Zn", "4i", 0.0887, 0, 0.4562]]}}, "values": {"formation_energy_eV_per_atom": 0.015, "energy_above_hull_meV_per_atom": 101, "cohesive_energy_eV_per_atom": 2.15, "band_gap_eV": 0.0, "states_at_fermi_level_per_eV_per_atom": 0.82, "unenhanced_sommerfeld_coefficient_mJ_per_K2_per_mol_of_atoms": 1.92, "density_g_per_cm3": 3.12, "volume_Å3_per_atom": 43.13, "magnetic_order": "ferromagnetic", "kind_of_order_is_decided_in_this_method": false, "net_moment_μB_per_formula_unit": 0.23, "dimensions_of_bonding": 1, "is_polar": false, "nearest_neighbours_Å": {"Zn–Zn": 2.69, "Sr–Ni": 2.87, "Sr–Zn": 3.22}, "neighbours": {"Sr1": "1 Ni at 3.01 Å, 1 Zn at 3.23 Å (Ni–Sr–Zn 77°) and 5 Sr (2 at 4.13, 2 at 4.19 and 1 at 4.21 Å)", "Sr2": "1 Zn at 3.26 Å and 8 Sr at 4.21 to 4.41 Å [2 more Zn at 4.39 Å]", "Sr3": "1 Ni at 2.87 Å and 2 Zn at 3.22 and 3.23 Å", "Ni": "6 Sr (4 at 2.87 and 2 at 3.01 Å) [octahedron]", "Zn": "1 Zn at 2.69 Å and 6 Sr (2 at 3.22, 3 at 3.23 and 1 at 3.26 Å)"}, "shortest_distances_of_other_pairs_Å": {"Ni–Zn": 3.87, "Sr–Sr": 3.99}, "lowest_mixture_of_other_formulas": [{"formula": "Sr", "share_of_atoms": 0.636}, {"formula": "SrNi2Zn3", "space_group": "Cmcm", "share_of_atoms": 0.273, "formation_energy_eV_per_atom": -0.256, "structure_is_from": "OQMD"}, {"formula": "SrZn", "space_group": "Pnma", "share_of_atoms": 0.091, "formation_energy_eV_per_atom": -0.184, "structure_is_from": "the Materials Project"}], "energy_above_that_mixture_meV_per_atom": 101}, "notes_on_the_results": {"notes": ["The strongest bonds, judged by their lengths, form chains, and the shortest contact between those is Sr–Sr at 4.02 Å.", "The formation energy is relative to fcc Sr (ferromagnetic in r²SCAN+rVV10, unlike the real metal; the moments lower that metal by about 8 meV per Sr atom), ferromagnetic fcc Ni and hcp Zn.", "The magnetic order is undecided, since no order with opposed spins was tried.", "The Sr–Sr contact of 4.02 Å isn't counted as a bond, but is at most 5% longer than the bonds in Sr metal, so the crystal's bonding may well be three-dimensional after all."]}, "run_times": {"relaxation_and_ground_state": ["The learned potential PET-OMat, first guess at the structure, which DFT may not use (11 atoms): 9 s on 4 vCPUs (Intel Xeon).", "r²SCAN+rVV10 single point (11 atoms, 3×3×3 k-mesh, spin-polarised): 88 s on 4 vCPUs (Intel Xeon).", "r²SCAN+rVV10 single point, 3 runs (11 atoms, 72 k-points, light settings): from 7 s to 36 s (spin-polarised) on 16 vCPUs (AMD EPYC), summing to 66 s.", "r²SCAN+rVV10 relaxation, 4 runs (11 atoms): from 20 s (90 k-points, 7 steps) to 1.9 min (90 k-points, spin-polarised, 7 steps) on 16 vCPUs, summing to 4.5 min.", "r²SCAN+rVV10 single point with band energies (11 atoms, 200 k-points, bands at 149 k-points, spin-polarised): 2.2 min on 16 vCPUs (Intel Xeon).", "Together these used 2.2 vCPU-hours."]}}